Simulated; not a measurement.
{"pair": "S–Cd", "atomic_numbers": [16, 48], "series": ["Short-range repulsion between S and another atom", "Short-range repulsion between Cd and another atom"], "about": "The energy of two neutral atoms as they're pushed together, over that of the separate atoms in the same method. It sets how an ion scatters and slows in plasma etching, sputtering and implantation. Each value is that of the lowest electronic state found with the nuclei at rest. A real collision can be too fast to stay in that state, and can eject electrons, and in a solid the neighbours change the last few eV.", "method": "All-electron calculations in PySCF, spin-unrestricted, with scalar relativity (spin-free X2C), Gaussian nuclei, density fitting and no spin–orbit coupling. The basis is Dyall's uncontracted all-electron triple-zeta one, to which we added even-tempered diffuse functions, and d and f functions in its gaps. It has no counterpoise correction. Of the functionals, r²SCAN is the main one, and only ωB97M-V has a term for dispersion.", "search": "At each distance r²SCAN searched the spins and the numbers of filled σ, π, δ and φ orbitals, in the like double-zeta basis, with real orbitals and the symmetry C2v. It moved one electron at a time, tried the neighbouring distances' configurations and orbitals, and tried opposite spins on the two atoms. The other methods ranked up to twelve of its configurations within 2 eV of its lowest, in that basis. Its own lowest few and each of theirs were then run in the triple-zeta basis, where each method gives its lowest. They all start from r²SCAN's orbitals, so they can miss a state that it puts higher or lacks, as where Hartree–Fock would part the two spins further, or slide into another of the same symmetry. No solution's stability was tested, so one may be a saddle point, and too high. For each free atom, up to eight within 2 eV were run in every method. A d-block atom was also run from every high-spin filling of its s and d orbitals, and of their hybrids. Under about 100 eV, Hartree–Fock then made a like search of its own for the pair, and gives the lower of its two results. MP2 and CCSD(T) weren't run on that search's states.", "correlated_methods": "CCSD(T) is unrestricted MP2 in the triple-zeta basis, plus the difference between CCSD(T) and MP2 in the double-zeta one, without its highest empty orbitals. For the pair it's the lowest over the configurations that are lowest in r²SCAN, ωB97M-V or MP2. A run with an amplitude over 0.6 has broken down, and isn't counted, for the pair or for an atom. CCSD(T) also needs the same Hartree–Fock determinant in both bases. So under 100 eV it isn't given where a jump in the difference between their MP2 correlation energies suggests otherwise, as at about 0.2% of points. MP2 and CCSD(T) correlate the outer 34 of the 64 electrons, and are given only at distances where a gap still lies between those and the rest. In MP2 tests of four heavy pairs that freeze shallow shells, that raised the repulsion by up to 4% at 20 to 110 eV, and by up to 16% at a few eV.", "formulas": "ZBL, Kr–C and Molière aren't calculations of this pair. They're the general screened Coulomb formulas that simulators of sputtering and implantation use, with the last two on Firsov's screening length, as in SDTrimSP's manual (Mutzke et al., report IPP 2019-02).", "numerical_checks": "A sample of 89 pairs was searched again, about twice as widely. Atoms with open d shells are the hardest to search, and there is one such atom in 39 of those pairs, and two in 14. Of the sample's 1845 distances, the second search was over 0.05 eV lower at 5 (at worst by 0.08 eV, for Mg–La at 2.2 Å, or 4% of its energy of 2.11 eV), and the first at 4 (at worst by 0.12 eV, for Br–Zr at 2 Å, or 7.1% of its energy of -1.67 eV). At 24 test geometries of 12 pairs, a much finer grid, exact integrals on the same density, and dropping fewer nearly dependent functions each moved r²SCAN's repulsion by at most 0.004 eV, and at most 0.7%.", "lab_check": "This sort of pair hasn't been checked against measurements, which we have only for pairs of noble gases. Pairs of noble gases missed our check against 26 curves of 14 pairs, which were fitted to the scattering of fast beams between 1954 and 1974, and mostly come from one review (Leonas, Sov. Phys. Usp. 15, 266 (1973)). At the middles of those curves, from 0.4 to 78 eV, r²SCAN's closest approach is off by a mean 5.4% (the mark was 5%, the signed mean is +3.7% and the worst 13%), CCSD(T)'s by 5.4% and the ZBL formula's by 9.7%. In its changes between pairs, of a mean 0.61 Å, r²SCAN is off by 21% (the mark was a third), with the right sign in 219 of the 222 over 0.1 Å.", "free_atoms_in_r²SCAN": {"S": {"spin": 2, "highest_filled_level_eV": -6.39}, "Cd": {"spin": 0, "highest_filled_level_eV": -5.84}}, "energies_eV": [{"distance_Å": 0.25, "r²SCAN": 8194.2, "LDA": 8173.9, "PBE0": 8190.5, "ωB97M-V": 8194.8, "Hartree–Fock": 8206.7, "MP2": 8198.8, "CCSD(T)": 8199.9, "ZBL": 8234.4, "Kr–C": 8096.9, "Molière": 8077.4}, {"distance_Å": 0.3, "r²SCAN": 5459.9, "LDA": 5442.3, "PBE0": 5457.3, "ωB97M-V": 5461.2, "Hartree–Fock": 5472.2, "MP2": 5464.7, "CCSD(T)": 5466.0, "ZBL": 5356.5, "Kr–C": 5303.6, "Molière": 5470.6}, {"distance_Å": 0.35, "r²SCAN": 3778.3, "LDA": 3764.1, "PBE0": 3776.2, "ωB97M-V": 3779.1, "Hartree–Fock": 3788.4, "MP2": 3781.9, "CCSD(T)": 3782.9, "ZBL": 3635.8, "Kr–C": 3617.0, "Molière": 3877.9}, {"distance_Å": 0.4, "r²SCAN": 2644.7, "LDA": 2633.6, "PBE0": 2643.2, "ωB97M-V": 2645.4, "Hartree–Fock": 2652.0, "MP2": 2646.1, "CCSD(T)": 2647.2, "ZBL": 2551.2, "Kr–C": 2543.8, "Molière": 2839.0}, {"distance_Å": 0.45, "r²SCAN": 1902.1, "LDA": 1892.0, "PBE0": 1900.8, "ωB97M-V": 1902.4, "Hartree–Fock": 1909.2, "MP2": 1902.0, "CCSD(T)": 1903.5, "ZBL": 1838.7, "Kr–C": 1833.6, "Molière": 2127.4}, {"distance_Å": 0.5, "r²SCAN": 1405.2, "LDA": 1396.1, "PBE0": 1404.1, "ωB97M-V": 1405.6, "Hartree–Fock": 1412.2, "MP2": 1405.2, "CCSD(T)": 1406.6, "ZBL": 1354.5, "Kr–C": 1349.0, "Molière": 1622.0}, {"distance_Å": 0.6, "r²SCAN": 819.4, "LDA": 812.1, "PBE0": 818.8, "ωB97M-V": 820.0, "Hartree–Fock": 826.0, "MP2": 819.5, "CCSD(T)": 820.7, "ZBL": 774.0, "Kr–C": 767.0, "Molière": 977.8}, {"distance_Å": 0.7, "r²SCAN": 498.6, "LDA": 493.1, "PBE0": 498.2, "ωB97M-V": 499.1, "Hartree–Fock": 504.0, "MP2": 498.5, "CCSD(T)": 499.6, "ZBL": 466.0, "Kr–C": 459.2, "Molière": 609.5}, {"distance_Å": 0.8, "r²SCAN": 297.1, "LDA": 292.9, "PBE0": 296.9, "ωB97M-V": 297.6, "Hartree–Fock": 301.1, "MP2": 296.7, "CCSD(T)": 297.6, "ZBL": 291.6, "Kr–C": 285.8, "Molière": 388.6}, {"distance_Å": 0.9, "r²SCAN": 179.3, "LDA": 176.1, "PBE0": 179.3, "ωB97M-V": 179.7, "Hartree–Fock": 182.6, "MP2": 178.7, "CCSD(T)": 179.6, "ZBL": 188.0, "Kr–C": 183.2, "Molière": 251.8}, {"distance_Å": 1.0, "r²SCAN": 111.3, "LDA": 108.7, "PBE0": 111.5, "ωB97M-V": 111.7, "Hartree–Fock": 114.4, "MP2": 110.6, "CCSD(T)": 111.5, "ZBL": 124.2, "Kr–C": 120.2, "Molière": 165.3}, {"distance_Å": 1.1, "r²SCAN": 70.97, "LDA": 68.76, "PBE0": 71.2, "ωB97M-V": 71.38, "Hartree–Fock": 74.05, "MP2": 70.25, "CCSD(T)": 71.18, "ZBL": 83.81, "Kr–C": 80.17, "Molière": 109.6}, {"distance_Å": 1.2, "r²SCAN": 45.98, "LDA": 44.03, "PBE0": 46.23, "ωB97M-V": 46.36, "Hartree–Fock": 49.08, "MP2": 45.3, "CCSD(T)": 46.24, "ZBL": 57.57, "Kr–C": 54.22, "Molière": 73.32}, {"distance_Å": 1.3, "r²SCAN": 29.81, "LDA": 28.06, "PBE0": 30.07, "ωB97M-V": 30.16, "Hartree–Fock": 32.9, "MP2": 29.2, "CCSD(T)": 30.13, "ZBL": 40.2, "Kr–C": 37.06, "Molière": 49.37}, {"distance_Å": 1.4, "r²SCAN": 19.03, "LDA": 17.45, "PBE0": 19.28, "ωB97M-V": 19.36, "Hartree–Fock": 22.05, "MP2": 18.51, "CCSD(T)": 19.38, "ZBL": 28.5, "Kr–C": 25.55, "Molière": 33.45}, {"distance_Å": 1.5, "r²SCAN": 11.74, "LDA": 10.33, "PBE0": 11.98, "ωB97M-V": 12.04, "Hartree–Fock": 14.63, "MP2": 11.34, "CCSD(T)": 12.12, "ZBL": 20.48, "Kr–C": 17.73, "Molière": 22.77}, {"distance_Å": 1.6, "r²SCAN": 6.822, "LDA": 5.571, "PBE0": 7.054, "ωB97M-V": 7.096, "Hartree–Fock": 9.528, "MP2": 6.546, "CCSD(T)": 7.214, "ZBL": 14.91, "Kr–C": 12.38, "Molière": 15.58}, {"distance_Å": 1.8, "r²SCAN": 1.42, "LDA": 0.425, "PBE0": 1.615, "ωB97M-V": 1.624, "Hartree–Fock": 3.726, "MP2": 1.355, "CCSD(T)": 1.804, "ZBL": 8.176, "Kr–C": 6.115, "Molière": 7.369}, {"distance_Å": 2.0, "r²SCAN": -0.684, "LDA": -1.498, "PBE0": -0.521, "ωB97M-V": -0.537, "Hartree–Fock": 1.181, "MP2": -0.617, "CCSD(T)": -0.327, "ZBL": 4.661, "Kr–C": 3.063, "Molière": 3.53}, {"distance_Å": 2.2, "r²SCAN": -1.218, "LDA": -1.917, "PBE0": -1.079, "ωB97M-V": -1.106, "Hartree–Fock": -0.124, "MP2": -1.089, "CCSD(T)": -0.9, "ZBL": 2.743, "Kr–C": 1.551, "Molière": 1.708}], "closest_approach": {"about": "The turning point of a head-on collision with that energy in the centre-of-mass frame, by interpolating each method's energies.", "values": [{"energy_eV": 1, "distance_Å": {"r²SCAN": 1.827, "LDA": 1.765, "PBE0": 1.84, "ωB97M-V": 1.84, "Hartree–Fock": 2.018, "MP2": 1.824, "CCSD(T)": 1.853, "ZBL": 2.608, "Kr–C": 2.33, "Molière": 2.349}, "formulas'_errors_in_%_of_r²SCAN's_distance": {"ZBL": 42.8, "Kr–C": 27.6, "Molière": 28.6}, "of_the_methods_but_Hartree–Fock": {"spread_in_%_of_r²SCAN's_distance": 4.8, "against_ZBL": "all stop the atoms closer together"}}, {"energy_eV": 3, "distance_Å": {"r²SCAN": 1.72, "LDA": 1.677, "PBE0": 1.729, "ωB97M-V": 1.73, "Hartree–Fock": 1.844, "MP2": 1.714, "CCSD(T)": 1.737, "ZBL": 2.166, "Kr–C": 2.006, "Molière": 2.045}, "formulas'_errors_in_%_of_r²SCAN's_distance": {"ZBL": 25.9, "Kr–C": 16.6, "Molière": 18.9}, "of_the_methods_but_Hartree–Fock": {"spread_in_%_of_r²SCAN's_distance": 3.5, "against_ZBL": "all stop the atoms closer together"}}, {"energy_eV": 10, "distance_Å": {"r²SCAN": 1.531, "LDA": 1.506, "PBE0": 1.536, "ωB97M-V": 1.537, "Hartree–Fock": 1.589, "MP2": 1.524, "CCSD(T)": 1.539, "ZBL": 1.731, "Kr–C": 1.66, "Molière": 1.718}, "formulas'_errors_in_%_of_r²SCAN's_distance": {"ZBL": 13.1, "Kr–C": 8.4, "Molière": 12.2}, "of_the_methods_but_Hartree–Fock": {"spread_in_%_of_r²SCAN's_distance": 2.1, "against_ZBL": "all stop the atoms closer together"}}, {"energy_eV": 30, "distance_Å": {"r²SCAN": 1.299, "LDA": 1.285, "PBE0": 1.3, "ωB97M-V": 1.301, "Hartree–Fock": 1.323, "MP2": 1.294, "CCSD(T)": 1.301, "ZBL": 1.385, "Kr–C": 1.357, "Molière": 1.428}, "formulas'_errors_in_%_of_r²SCAN's_distance": {"ZBL": 6.6, "Kr–C": 4.5, "Molière": 10.0}, "of_the_methods_but_Hartree–Fock": {"spread_in_%_of_r²SCAN's_distance": 1.2, "against_ZBL": "all stop the atoms closer together"}}, {"energy_eV": 100, "distance_Å": {"r²SCAN": 1.023, "LDA": 1.018, "PBE0": 1.024, "ωB97M-V": 1.024, "Hartree–Fock": 1.03, "MP2": 1.022, "CCSD(T)": 1.024, "ZBL": 1.055, "Kr–C": 1.045, "Molière": 1.123}, "formulas'_errors_in_%_of_r²SCAN's_distance": {"ZBL": 3.0, "Kr–C": 2.1, "Molière": 9.7}, "of_the_methods_but_Hartree–Fock": {"spread_in_%_of_r²SCAN's_distance": 0.6, "against_ZBL": "all stop the atoms closer together"}}, {"energy_eV": 300, "distance_Å": {"r²SCAN": 0.798, "LDA": 0.795, "PBE0": 0.798, "ωB97M-V": 0.798, "Hartree–Fock": 0.801, "MP2": 0.798, "CCSD(T)": 0.798, "ZBL": 0.794, "Kr–C": 0.789, "Molière": 0.859}, "formulas'_errors_in_%_of_r²SCAN's_distance": {"ZBL": -0.5, "Kr–C": -1.1, "Molière": 7.7}, "of_the_methods_but_Hartree–Fock": {"spread_in_%_of_r²SCAN's_distance": 0.4, "against_ZBL": "all stop the atoms farther apart"}}, {"energy_eV": 1000, "distance_Å": {"r²SCAN": 0.562, "LDA": 0.56, "PBE0": 0.562, "ωB97M-V": 0.562, "Hartree–Fock": 0.563, "MP2": 0.562, "CCSD(T)": 0.562, "ZBL": 0.553, "Kr–C": 0.552, "Molière": 0.595}, "formulas'_errors_in_%_of_r²SCAN's_distance": {"ZBL": -1.6, "Kr–C": -1.8, "Molière": 6.0}, "of_the_methods_but_Hartree–Fock": {"spread_in_%_of_r²SCAN's_distance": 0.3, "against_ZBL": "all stop the atoms farther apart"}}, {"energy_eV": 3000, "distance_Å": {"r²SCAN": 0.382, "LDA": 0.3814, "PBE0": 0.3819, "ωB97M-V": 0.382, "Hartree–Fock": 0.3823, "MP2": 0.3821, "CCSD(T)": 0.3821, "ZBL": 0.3766, "Kr–C": 0.3761, "Molière": 0.3908}, "formulas'_errors_in_%_of_r²SCAN's_distance": {"ZBL": -1.4, "Kr–C": -1.5, "Molière": 2.3}, "of_the_methods_but_Hartree–Fock": {"spread_in_%_of_r²SCAN's_distance": 0.2, "against_ZBL": "all stop the atoms farther apart"}}]}, "momentum_transfer_cross_section": {"about": "The classical scattering integral of 1 − cos θ over the impact area, at that energy in the centre-of-mass frame, by our own quadrature. A calculated curve counts only where it's positive, so the pair's attraction is left out. The nuclear stopping is the energy that the moving atom loses to one at rest, integrated over the impact area, and so is that area times half its loss in a head-on collision. It's for the elements' mean masses, and leaves out electronic stopping.", "values": [{"energy_eV": 100, "area_Å²": {"r²SCAN": 3.85, "LDA": 3.81, "PBE0": 3.86, "ωB97M-V": 3.86, "Hartree–Fock": 3.92, "MP2": 3.84, "CCSD(T)": 3.86, "ZBL": 4.13, "Kr–C": 4.04, "Molière": 4.6}, "formulas'_errors_in_%_of_r²SCAN's_area": {"ZBL": 7.1, "Kr–C": 4.9, "Molière": 19.4}, "nuclear_stopping": {"S on Cd": {"energy_in_the_laboratory_eV": 129, "eV_Å²": {"r²SCAN": 171.0, "ZBL": 183.0}}, "Cd on S": {"energy_in_the_laboratory_eV": 451, "eV_Å²": {"r²SCAN": 600.0, "ZBL": 643.0}}}}, {"energy_eV": 300, "area_Å²": {"r²SCAN": 2.38, "LDA": 2.36, "PBE0": 2.38, "ωB97M-V": 2.38, "Hartree–Fock": 2.39, "MP2": 2.38, "CCSD(T)": 2.38, "ZBL": 2.41, "Kr–C": 2.39, "Molière": 2.81}, "formulas'_errors_in_%_of_r²SCAN's_area": {"ZBL": 1.4, "Kr–C": 0.3, "Molière": 17.9}, "nuclear_stopping": {"S on Cd": {"energy_in_the_laboratory_eV": 386, "eV_Å²": {"r²SCAN": 317.0, "ZBL": 321.0}}, "Cd on S": {"energy_in_the_laboratory_eV": 1352, "eV_Å²": {"r²SCAN": 1110.0, "ZBL": 1130.0}}}}, {"energy_eV": 1000, "area_Å²": {"r²SCAN": 1.27, "LDA": 1.26, "PBE0": 1.27, "ωB97M-V": 1.27, "Hartree–Fock": 1.28, "MP2": 1.27, "CCSD(T)": 1.27, "ZBL": 1.22, "Kr–C": 1.22, "Molière": 1.44}, "formulas'_errors_in_%_of_r²SCAN's_area": {"ZBL": -3.9, "Kr–C": -4.4, "Molière": 13.0}, "nuclear_stopping": {"S on Cd": {"energy_in_the_laboratory_eV": 1285, "eV_Å²": {"r²SCAN": 564.0, "ZBL": 543.0}}, "Cd on S": {"energy_in_the_laboratory_eV": 4506, "eV_Å²": {"r²SCAN": 1980.0, "ZBL": 1900.0}}}}, {"energy_eV": 3000, "area_Å²": {"r²SCAN": 0.614, "LDA": 0.612, "PBE0": 0.614, "ωB97M-V": 0.614, "Hartree–Fock": 0.616, "MP2": 0.614, "CCSD(T)": 0.615, "ZBL": 0.596, "Kr–C": 0.594, "Molière": 0.67}, "formulas'_errors_in_%_of_r²SCAN's_area": {"ZBL": -3.0, "Kr–C": -3.2, "Molière": 9.1}, "nuclear_stopping": {"S on Cd": {"energy_in_the_laboratory_eV": 3856, "eV_Å²": {"r²SCAN": 818.0, "ZBL": 793.0}}, "Cd on S": {"energy_in_the_laboratory_eV": 13519, "eV_Å²": {"r²SCAN": 2870.0, "ZBL": 2780.0}}}}]}, "electronic_states": {"about": "In r²SCAN. The screening is the energy as a share of the bare nuclei's repulsion. The spin is the excess of electrons with one spin over those with the other, or 2S. Where S² is well over S(S + 1), the determinant mixes several spin states, and its spin needn't be the true ground state's. Other methods' spins are given where their lowest configuration's differs. A dipole is positive if the second atom's end is. The next configuration's energy is over the lowest's, and is given only where one that was run lies within 1 eV. It has to differ in its numbers of σ, π, δ or φ electrons, or of doubly filled orbitals.", "values": [{"distance_Å": 0.25, "screening": 0.185, "electrons": "24 σ, 28 π, 12 δ", "spin": 0, "S²": 0.0, "highest_filled_level_eV": -8.11, "dipole_D": -1.23, "starts_tried": 13}, {"distance_Å": 0.3, "screening": 0.148, "electrons": "25 σ, 28 π, 11 δ", "spin": 2, "S²": 2.02, "highest_filled_level_eV": -6.37, "dipole_D": -0.17, "next_configuration_eV": 0.39, "starts_tried": 20}, {"distance_Å": 0.35, "screening": 0.12, "electrons": "26 σ, 28 π, 10 δ", "spin": 2, "S²": 2.01, "highest_filled_level_eV": -6.14, "dipole_D": -1.79, "starts_tried": 13}, {"distance_Å": 0.4, "screening": 0.0957, "electrons": "27 σ, 28 π, 9 δ", "spin": 2, "S²": 2.01, "highest_filled_level_eV": -3.02, "dipole_D": -2.26, "starts_tried": 16}, {"distance_Å": 0.45, "screening": 0.0774, "electrons": "28 σ, 28 π, 8 δ", "spin": 0, "S²": 0.0, "highest_filled_level_eV": -2.18, "dipole_D": -2.47, "starts_tried": 14}, {"distance_Å": 0.5, "screening": 0.0635, "electrons": "28 σ, 28 π, 8 δ", "spin": 0, "S²": 0.0, "highest_filled_level_eV": -2.35, "dipole_D": -0.96, "starts_tried": 10}, {"distance_Å": 0.6, "screening": 0.0445, "electrons": "28 σ, 28 π, 8 δ", "spin": 0, "S²": 0.0, "highest_filled_level_eV": -2.73, "dipole_D": 1.33, "starts_tried": 8}, {"distance_Å": 0.7, "screening": 0.0316, "electrons": "28 σ, 28 π, 8 δ", "spin": 0, "S²": 0.0, "highest_filled_level_eV": -4.26, "dipole_D": -2.43, "starts_tried": 6}, {"distance_Å": 0.8, "screening": 0.0215, "electrons": "28 σ, 28 π, 8 δ", "spin": 0, "S²": 0.0, "highest_filled_level_eV": -6.39, "dipole_D": -0.45, "starts_tried": 5}, {"distance_Å": 0.9, "screening": 0.0146, "electrons": "28 σ, 28 π, 8 δ", "spin": 0, "S²": 0.0, "highest_filled_level_eV": -7.0, "dipole_D": 0.4, "starts_tried": 5}, {"distance_Å": 1.0, "screening": 0.0101, "electrons": "28 σ, 28 π, 8 δ", "spin": 0, "S²": 0.0, "highest_filled_level_eV": -7.3, "dipole_D": 0.91, "starts_tried": 5}, {"distance_Å": 1.1, "screening": 0.00706, "electrons": "28 σ, 28 π, 8 δ", "spin": 0, "S²": 0.0, "highest_filled_level_eV": -7.04, "dipole_D": 1.31, "starts_tried": 5}, {"distance_Å": 1.2, "screening": 0.00499, "electrons": "28 σ, 28 π, 8 δ", "spin": 0, "S²": 0.0, "highest_filled_level_eV": -6.85, "dipole_D": 1.71, "starts_tried": 5}, {"distance_Å": 1.3, "screening": 0.0035, "electrons": "28 σ, 28 π, 8 δ", "spin": 0, "S²": 0.0, "highest_filled_level_eV": -6.69, "dipole_D": 2.14, "starts_tried": 6}, {"distance_Å": 1.4, "screening": 0.00241, "electrons": "28 σ, 28 π, 8 δ", "spin": 0, "S²": 0.0, "highest_filled_level_eV": -6.56, "dipole_D": 2.61, "starts_tried": 7}, {"distance_Å": 1.5, "screening": 0.00159, "electrons": "28 σ, 28 π, 8 δ", "spin": 0, "S²": 0.0, "highest_filled_level_eV": -6.42, "dipole_D": 3.11, "starts_tried": 7}, {"distance_Å": 1.6, "screening": 0.000987, "electrons": "28 σ, 28 π, 8 δ", "spin": 0, "S²": 0.0, "highest_filled_level_eV": -6.28, "dipole_D": 3.61, "starts_tried": 7}, {"distance_Å": 1.8, "screening": 0.000231, "electrons": "28 σ, 28 π, 8 δ", "spin": 0, "S²": 0.0, "highest_filled_level_eV": -5.99, "dipole_D": 4.53, "starts_tried": 8}, {"distance_Å": 2.0, "screening": -0.000124, "electrons": "28 σ, 28 π, 8 δ", "spin": 0, "S²": 0.0, "highest_filled_level_eV": -5.7, "dipole_D": 5.28, "spin_in_other_methods": {"Hartree–Fock": 2}, "next_configuration_eV": 0.86, "starts_tried": 8}, {"distance_Å": 2.2, "screening": -0.000242, "electrons": "28 σ, 28 π, 8 δ", "spin": 0, "S²": 0.0, "highest_filled_level_eV": -5.47, "dipole_D": 5.83, "spin_in_other_methods": {"Hartree–Fock": 2}, "next_configuration_eV": 0.33, "starts_tried": 11}]}, "convergence_with_the_basis": [{"distance_Å": 0.4, "r²SCAN_eV": {"double_zeta": 2664.7, "triple_zeta": 2644.7, "quadruple_zeta": 2641.5}, "triple_over_quadruple_in_%": 0.1}, {"distance_Å": 0.8, "r²SCAN_eV": {"double_zeta": 300.7, "triple_zeta": 297.1, "quadruple_zeta": 296.6}, "triple_over_quadruple_in_%": 0.2}, {"distance_Å": 1.3, "r²SCAN_eV": {"double_zeta": 30.69, "triple_zeta": 29.81, "quadruple_zeta": 29.69}, "triple_over_quadruple_in_%": 0.4}, {"distance_Å": 1.8, "r²SCAN_eV": {"double_zeta": 1.552, "triple_zeta": 1.42, "quadruple_zeta": 1.409}, "triple_over_quadruple_in_%": 0.8}], "against_VASP": {"about": "How close VASP's PAW files can come. These are other runs than those above: r²SCAN without spin and with Fermi smearing of 0.3 eV, for the pair and its atoms, so that both codes treat spin and occupations alike. The values are free energies. VASP had its PBE-made files, a cubic box of 11 Å and the stated cutoff. Its error is against PySCF with all electrons, and includes those of its frozen cores, its overlapping spheres, its cutoff and its box, and that of PySCF's basis. The box's reached 3.5% in tests with Cs, at 3 eV. VASP's error is given as a percentage only where the all-electron repulsion is over 3 eV. A null is a run that didn't converge or finish, as VASP's may not where its spheres overlap far.", "values": [{"distance_Å": 0.9, "all_electrons_eV": 178.9, "VASP_eV": {"S and Cd at 400 eV": 132.4, "S_h and Cd_sv_GW at 900 eV": 141.2}, "error_in_%": {"S and Cd at 400 eV": -26.0, "S_h and Cd_sv_GW at 900 eV": -21.1}}, {"distance_Å": 1.0, "all_electrons_eV": 110.9, "VASP_eV": {"S and Cd at 400 eV": 91.68, "S_h and Cd_sv_GW at 900 eV": 96.05}, "error_in_%": {"S and Cd at 400 eV": -17.3, "S_h and Cd_sv_GW at 900 eV": -13.4}}, {"distance_Å": 1.1, "all_electrons_eV": 70.59, "VASP_eV": {"S and Cd at 400 eV": 63.97, "S_h and Cd_sv_GW at 900 eV": 65.54}, "error_in_%": {"S and Cd at 400 eV": -9.4, "S_h and Cd_sv_GW at 900 eV": -7.2}}, {"distance_Å": 1.2, "all_electrons_eV": 45.6, "VASP_eV": {"S and Cd at 400 eV": 44.22, "S_h and Cd_sv_GW at 900 eV": 44.17}, "error_in_%": {"S and Cd at 400 eV": -3.0, "S_h and Cd_sv_GW at 900 eV": -3.1}}, {"distance_Å": 1.3, "all_electrons_eV": 29.43, "VASP_eV": {"S and Cd at 400 eV": 29.82, "S_h and Cd_sv_GW at 900 eV": 29.07}, "error_in_%": {"S and Cd at 400 eV": 1.3, "S_h and Cd_sv_GW at 900 eV": -1.2}}, {"distance_Å": 1.4, "all_electrons_eV": 18.64, "VASP_eV": {"S and Cd at 400 eV": 19.36, "S_h and Cd_sv_GW at 900 eV": 18.51}, "error_in_%": {"S and Cd at 400 eV": 3.9, "S_h and Cd_sv_GW at 900 eV": -0.7}}, {"distance_Å": 1.5, "all_electrons_eV": 11.35, "VASP_eV": {"S and Cd at 400 eV": 11.95, "S_h and Cd_sv_GW at 900 eV": 11.26}, "error_in_%": {"S and Cd at 400 eV": 5.4, "S_h and Cd_sv_GW at 900 eV": -0.7}}, {"distance_Å": 1.6, "all_electrons_eV": 6.42, "VASP_eV": {"S and Cd at 400 eV": 6.833, "S_h and Cd_sv_GW at 900 eV": 6.359}, "error_in_%": {"S and Cd at 400 eV": 6.4, "S_h and Cd_sv_GW at 900 eV": -1.0}}, {"distance_Å": 1.8, "all_electrons_eV": 0.977, "VASP_eV": {"S and Cd at 400 eV": 1.13, "S_h and Cd_sv_GW at 900 eV": 0.949}}, {"distance_Å": 2.0, "all_electrons_eV": -1.218, "VASP_eV": {"S and Cd at 400 eV": -1.156, "S_h and Cd_sv_GW at 900 eV": -1.228}}, {"distance_Å": 2.2, "all_electrons_eV": -1.901, "VASP_eV": {"S and Cd at 400 eV": -1.867, "S_h and Cd_sv_GW at 900 eV": -1.901}}]}, "run_times": ["a free atom's levels in PySCF, in r²SCAN and then Hartree–Fock, to choose its frozen core, 2 runs (1 atoms): 3 s each on 16 vCPUs (AMD EPYC).", "all-electron runs of a free atom in PySCF: a search of its configurations in r²SCAN, and then LDA, PBE0, ωB97M-V, Hartree–Fock, MP2 and CCSD(T), 2 runs (1 atoms): 11 to 22 s each on 16 vCPUs (AMD EPYC).", "all-electron runs of the pair at each distance in PySCF: a search of its configurations in r²SCAN, and then LDA, PBE0, ωB97M-V, Hartree–Fock, MP2 and CCSD(T) (2 atoms): 2,390 s on 32 vCPUs (AMD EPYC).", "a search of the pair's configurations, in all-electron Hartree–Fock in PySCF (2 atoms): 412 s on 16 vCPUs (AMD EPYC).", "all-electron r²SCAN single points without spin in PySCF, of the pair and its atoms (2 atoms): 70 s on 16 vCPUs (AMD EPYC)."]}